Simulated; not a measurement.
{"formula": "NaPb2PuCl8", "space_group": "P2/m", "property": "relaxed structure and formation energy", "method": {"name": "r²SCAN+U (U = 1 eV on Pu)", "program": "dft", "known_error": "On 18 oxides and halides of Np and Pu in our tests, each left out of the fit of its elements' energies, it missed measured formation enthalpies by 0.04 eV per atom on average, but, partly against estimated enthalpies, it put some halides 0.05 to 0.27 too low."}, "notes": ["The values with spin–orbit coupling rest on a further run, with no atom moved and the spins started along c. All the others leave it out. Without spin–orbit coupling, the formation energy of a compound of Pb or Bi is probably too low.", "The hull is built from a list of measured and predicted phases of these elements, in the same method. Most of those were relaxed by a learned potential and then loosely by DFT, which in a few left the potential's cell as it was.", "The energies of the metals with a U, and of O₂, F₂ and Cl₂, each have a shift that is fitted to measured formation enthalpies.", "The density takes Pu's mass number as 244.", "A label such as Cl1 counts that element's sites, in the structure's order.", "The formation energy is relative to bcc Na, fcc Pb, Pu's fitted energy and Cl₂'s fitted energy.", "Our list of phases has no other structure of this formula, so none was compared.", "The moments on plutonium are the spins alone, without the orbital moment, which opposes the spin and is usually as large or larger. The real moments on plutonium, and their order, may be quite different, or they may vanish. With five 5f electrons plutonium's real moment is about 1 μB at most, and with six it is zero, so a larger spin here doesn't mean a larger real moment.", "Plutonium has no stable isotope, so this crystal is radioactive.", "The formation energy isn't corrected for spin–orbit coupling.", "In our tests on NpO₂ and PuO₂, the gap in r²SCAN+U was 0.9 to 1.4 eV too narrow (against the measured gaps in McCleskey et al., J. Appl. Phys. 113, 013515, 2013).", "With spin–orbit coupling a gap in r²SCAN+U is usually too narrow, so it needn't be nearer the real one than the gap without.", "r²SCAN+U can choose the wrong magnetic order, or give one to a crystal that really has none."], "caution": "Some of these results are doubtful; see the notes after them.", "values": {"formation_energy_eV_per_atom": -1.822, "energy_above_hull_meV_per_atom": 37, "band_gap_eV": 2.02, "gap_is_direct": true, "least_direct_gap_eV": 2.02, "density_g_per_cm3": 4.31, "volume_Å3_per_atom": 30.99, "magnetic_order": "ferromagnetic", "kind_of_order_is_decided_in_this_method": false, "net_moment_μB_per_formula_unit": 5.0, "band_gap_with_spin_orbit_eV": 1.77, "dimensions_of_bonding": 3, "is_polar": false, "nearest_neighbours_Å": {"Pu–Cl": 2.73, "Pb–Cl": 2.8, "Na–Cl": 2.82}, "neighbours": {"Na": "6 Cl (2 at 2.82 and 4 at 2.86 Å) [NaCl₆ octahedron, angles 77 to 103°]", "Pb": "6 Cl (2 at 2.80, 2 at 2.91 and 2 at 3.01 Å) [PbCl₆ octahedron, angles 83 to 96°]", "Pu": "6 Cl (2 at 2.73 and 4 at 2.75 Å) [PuCl₆ octahedron, angles 81 to 99°]", "Cl1": "2 Pb at 2.80 Å and 1 Na at 2.82 Å", "Cl2": "1 Pu at 2.73 Å and 2 Pb at 3.01 Å", "Cl3": "1 Pu at 2.75 Å, 1 Na at 2.86 Å and 1 Pb at 2.91 Å"}, "lowest_mixture_of_other_formulas": [{"formula": "PbCl2", "space_group": "Pnma", "share_of_atoms": 0.5, "formation_energy_eV_per_atom": -1.383, "structure_is_from": "the Materials Project"}, {"formula": "PuCl3", "space_group": "P6_3/m", "share_of_atoms": 0.333, "formation_energy_eV_per_atom": -2.461, "structure_is_from": "the Materials Project"}, {"formula": "NaCl", "space_group": "Fm-3m", "share_of_atoms": 0.167, "formation_energy_eV_per_atom": -2.086, "structure_is_from": "the Materials Project"}], "energy_above_that_mixture_meV_per_atom": 37}, "structure": {"cell": {"a": 6.451, "b": 8.656, "c": 6.66, "beta": 90.27}, "sites": [["Na", "1a", 0, 0, 0], ["Pb", "2l", 0.5, 0.2394, 0.5], ["Pu", "1b", 0, 0.5, 0], ["Cl", "2m", 0.2628, 0, 0.6632], ["Cl", "2n", 0.2439, 0.5, 0.6657], ["Cl", "4o", 0.2289, 0.258, 0.15]], "relaxed_in": "r²SCAN+U (U = 1 eV on Pu)", "before_relaxation": {"source": "a calculated one from the Alexandria database", "space_group": "P2/m", "cell": {"a": 6.525, "b": 8.7, "c": 6.758, "beta": 90.56}, "sites": [["Na", "1a", 0, 0, 0], ["Pb", "2l", 0.5, 0.2411, 0.5], ["Pu", "1b", 0, 0.5, 0], ["Cl", "2m", 0.2722, 0, 0.6684], ["Cl", "2n", 0.2509, 0.5, 0.6778], ["Cl", "4o", 0.2206, 0.2613, 0.1576]]}}, "notes_on_the_results": {"notes": ["DFT reaches this structure both by itself and after a learned potential has taken the relaxation's first steps. No distortion of lower symmetry was looked for, except any that an order of spins or orbitals brings, so the crystal may be unstable against one.", "Another state ties with parallel spins, which are shown by convention.", "The lowest orders that were compared lie within 1 meV per magnetic atom of each other, so in this method the crystal would order only below about 10 K, if at all, unless other pairs of spins couple more strongly.", "Through its 6 Cl, Na shares edges with 2 Pu, and corners with 8 Pb. Through its 6 Cl, Pb shares edges with 2 Pb, and corners with 4 Na and 4 Pu. Through its 6 Cl, Pu shares edges with 2 Na, and corners with 8 Pb.", "The magnetic order is undecided, since the lowest states are too close to rank with confidence.", "Occupations of the f shells' natural orbitals, out of 1 for each spin, with U = 1 eV on Pu: Pu, majority 1.00, 0.99 × 4, 0.07, 0.06 and minority 0.04 × 2, 0.03, 0.02, 0.01 × 2, 0.00. These 5f orbitals are found without spin–orbit coupling, which would mix them, so the real states are combinations of them.", "The electrons with a U may settle in several states, and this is the lowest that a search found in this cell.", "The band gap is direct, at the zone-boundary point k = (0, 0.5, 0). Both edges of the gap belong to the majority spin. The conduction bands are as low at the zone-boundary point k = (0.5, 0.5, −0.5), to within 0.01 eV. Here k is in the reciprocal axes of the conventional cell."]}, "run_times": {"relaxation_and_ground_state": ["The learned potential PET-OMat, first guess at the structure, which DFT may not use (12 atoms): 13 s on 4 vCPUs (AMD EPYC).", "r²SCAN+U single point, 17 runs (spin-polarised): from 30 s (12 atoms, 16 k-points, light settings) to 2.2 min (24 atoms, 12 k-points, light settings) on 4 vCPUs (Intel Xeon), summing to 22 min.", "r²SCAN+U single point, 3 runs (spin-polarised): from 70 s (12 atoms, 96 k-points) to 88 s (24 atoms, 54 k-points) on 16 vCPUs (Intel Xeon), summing to 4.0 min.", "r²SCAN+U search for the lowest filling of the orbitals, 3 runs (12 atoms, 8 k-points, spin-polarised, light settings): 36 to 94 s each on 4 vCPUs (Intel Xeon), summing to 3.6 min.", "r²SCAN+U relaxation, 2 runs (12 atoms, spin-polarised): 53 s (3×3×3 k-mesh, 4 steps) and 4.1 min (36 k-points, 12 steps) on 16 vCPUs (Intel Xeon).", "r²SCAN+U single point with band energies, 3 runs (12 atoms, spin-polarised): from 18 s (3×3×3 k-mesh, bands at 16 k-points) to 63 s (108 k-points, bands at 92 k-points) on 16 vCPUs (Intel Xeon), summing to 2.4 min.", "r²SCAN+U+SOC single point with band energies, 2 runs (12 atoms, 3×3×3 k-mesh): 2.5 min (bands at 16 k-points) and 14 min (with a search for the band edges over many further k-points) on 16 vCPUs (Intel Xeon).", "Together these used 9.1 vCPU-hours."]}}